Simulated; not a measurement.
{"formula": "Sc2Zr2Zn", "space_group": "I4/mmm", "property": "optical response and colour of a metal", "method": {"name": "r²SCAN", "program": "dft", "known_error": "In our tests on 21 metals, its reflectance near 633 nm missed the measured one by 4 percentage points in the median, but by 19 to 28 in copper, TiN and AuAl₂, and in an earlier test by 38 in VN."}, "notes": ["The spectrum is that of independent particles, without local fields or spin–orbit coupling. The free electrons' damping isn't calculated, but taken as 0.1 eV. The transitions between bands are smeared by 0.1 eV, and their lifetimes, which would smooth peaks and dips, are left out.", "A reflectance is a flat surface's at normal incidence, and the colour is that of its mirror reflection in daylight. They and ε are means over polarisations. The film is free-standing and has that mean ε, and the sunlight is AM1.5G. The sphere is far smaller than the wavelength, and a value for a range is a mean over photon energy. The dip is the lowest clear local minimum from 390 to 750 nm, and its place is only rough.", "The lowest plasmon is taken as the first energy at which ε₁ rises through zero with an ε₂ under 2, or under 5 if that zero is sharp. The strongest peak of energy loss can lie far higher. Over 8 eV ε₁ often grazes zero, so the plasmon can be many eV wide, and another zero could have counted. Its energy hasn't been tested against measurement."], "structure": {"cell": {"a": 3.206, "c": 21.007}, "sites": [["Sc", "4e", 0, 0, 0.4135], ["Zr", "4e", 0, 0, 0.196], ["Zn", "2a", 0, 0, 0]], "relaxed_in": "r²SCAN", "starting_structure": "a calculated one from the Alexandria database"}, "values": {"unscreened_plasma_energy_of_free_electrons_eV": 3.11, "least_unscreened_plasma_energy_over_polarisations_eV": 1.84, "polarisation_of_plasmon_and_onset": "across c", "lowest_plasmon_eV": 14.47, "interband_onset_eV": null, "reflectance_percent": {"450 nm": 50, "550 nm": 48, "633 nm": 58, "650 nm": 60}, "permittivity_at_633_nm": {"ε1": -6.3, "ε2": 14}, "dip_in_reflectance": {"wavelength_nm": 520, "reflectance_percent": 44}, "interband_ε2": {"0.5 eV": 104, "0.75 eV": 62, "1 eV": 43, "1.25 eV": 30, "1.5 eV": 22, "2 eV": 14, "3 eV": 14, "5 eV": 6.5}, "plasmonic_quality_−ε1/ε2_at_633_nm": 0.43, "colour_CIELAB": {"L*": 76, "a*": 8, "b*": 1, "C*": 8}, "sunlight_absorbed_by_an_opaque_piece_percent": 38, "daylight_through_a_10_nm_film_percent": 34, "width_of_hyperbolic_range_eV": 0.0, "absorption_of_a_small_sphere_in_water_um2_per_um3": {"400 to 700 nm": 18, "700 to 1350 nm": 5.2}, "mean_interband_ε2_from_800_to_2500_nm": 47}, "ground_state": {"method": "r²SCAN", "program": "dft", "energy_above_hull_meV_per_atom": 50, "magnetic_order": "none"}, "notes_on_the_results": {"notes": ["The free electrons' plasma energy is 3.11 eV (3.6 across c and 1.8 along c). The plasmon is given for light polarised across c, where the crystal conducts best. That polarisation's ε₁ first rises through zero at 2.29 eV, but with an ε₂ of 11 that is too damped to count as a plasmon. The lowest zero that is sharp, or has little loss, is the plasmon at 14.47 eV.", "Up to 8 eV, the mean ε₂ of the transitions between bands has a local peak of 15 at 2.7 eV. For light polarised across c, the ε₂ of the transitions between bands is already over 1 at 0.3 eV, the lowest energy that is looked at, so no onset is given. A clear window, in which it stays under 1 just above the plasmon, is looked for only where the plasmon lies under 5 eV.", "At 633 nm, depending on the polarisation, it reflects 55% across c and 64% along c, a contrast of 8 points by the unrounded values.", "Between 0.5 and 5 eV, a small sphere of it in water absorbs with its most prominent peak at 2.26 eV, where its cross-section for each volume is 20 μm² per μm³ and ε is −0.53 + 11i for the polarisation that absorbs most. By 5 eV that cross-section has risen further, to 80. The sphere's plasmon needs ε₁ near −3.5 and a small ε₂.", "From 2.29 eV to 2.70 eV, ε₁ is negative for one polarisation and positive for another, and that is the widest of several such stretches. But to count as hyperbolic it has to be larger in size than ε₂ in both, and no such range is 0.05 eV wide. Within that stretch it comes nearest at 2.39 eV, where ε is 1.9 + 12i across c and −2.1 + 12i along c."]}, "run_times": {"this_property": ["r²SCAN single point with independent-particle optics (5 atoms, 675 k-points, 82 bands, k·p interpolation between the k-points): 43 s on 4 vCPUs (AMD EPYC)."]}}